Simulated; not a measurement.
{"formula": "Li4WO5", "space_group": "P-1", "property": "point defect", "of": {"defect": "Nb on W's site"}, "method": {"name": "r²SCAN supercell at one k-point, searched from several starting structures in PBEsol, relaxed in VASP, given its energies by single points in our DFT code, corrected for its size, and set against HSE06's band edges", "program": "VASP 6.6.1 for the supercells' structures, with our DFT code for their energies, our DFT code for the band edges and the permittivity, and pydefect 0.10.1 for the correction", "known_error": "Twenty-four acceptors' levels were 0.26 eV from measured ones on average, and mostly too deep, and localised holes were up to 0.8 eV too deep; formation energies were 0.5 eV off for Schottky and Frenkel pairs, nearly all in halides, and a like calculation of neutral oxygen vacancies was 0.8 eV off. All those tests but the oxygen vacancies' had VASP's energies for the supercells, and not our DFT code's. The cells weren't relaxed again in our DFT code, which would usually change the energies only slightly. A capture's relaxation and emission peak are more sensitive to that."}, "notes": ["Charges from +3 to −1 were calculated, in a supercell of 100 atoms whose images lie 10.1 Å apart. There, at one mean-value k-point, away from Γ, VASP relaxed 17 defect structures with PBEsol, and then, with r²SCAN, the best at each charge that the defect held. A relaxation stops, often at its first step in the second functional, once it is predicted to gain under 4 meV more in the first or 8 meV in the second, and that gain is counted. One that runs out of steps may have up to 50 meV left. The size correction (after Kumagai and Oba) uses a static permittivity of 15 to 23 by axis.", "Where Nb has a partly filled d or f shell, its levels are less sure, since r²SCAN misplaces such a shell.", "Only the nearest neighbours are listed, so longer bonds may be left out. In such a compound of W, HSE06's gap may be too wide as well as too narrow, and the levels' depths err with it. The edges' error also passes into the formation energies of charged states, and of those with a shallow or localised carrier.", "The remaining notes are on the crystal's structure and ground state.", "In a wide-gap oxide of Ti, V, Nb, Ta, Mo or W, the gap in r²SCAN is typically 0 to 15% below the measured edge of absorption, by our tests."], "caution": "Some of these results are doubtful; see the notes after them.", "values": {"host_band_gap_eV": 5.06, "stable_charges": null, "transition_levels": [{"charges": "+2/+1", "above_valence_band_eV": null, "below_conduction_band_eV": null}, {"charges": "+1/0", "above_valence_band_eV": null, "below_conduction_band_eV": null}, {"charges": "0/-1", "above_valence_band_eV": 1.5, "below_conduction_band_eV": 3.56, "kind": "hole localised at the defect"}], "formation_energy_with_fermi_level_at_valence_band_top_eV": {"+2": null, "+1": null, "0": 1.23, "-1": 2.72}, "formation_energy_with_fermi_level_in_mid_gap_eV": 0.19, "growth_for_these_energies": {"favours_the_defect": "most", "chemical_potentials_from_elements_at_0_K_eV": {"Nb": -9.32, "W": -8.59}, "in_equilibrium_with": ["O₂ gas at 1000 K and 1 bar", "solid Li₈Nb₂O₉ from the Materials Project"]}, "unpaired_electrons": {"+2": null, "+1": 0, "0": 1, "-1": 0}, "capture_of_a_carrier": {"charge_before": 0, "captures": "electron", "zero_phonon_line_eV": 3.56, "relaxation_energy_eV": 1.47, "mean_phonon_energy_meV": 61, "huang_rhys_factor": 24.2, "classical_barrier_to_nonradiative_capture_eV": 0.74, "emission_peak_if_radiative_eV": 2.09, "emission_width_at_300_K_eV": 0.78}}, "structure": {"cell": {"a": 5.059, "b": 5.094, "c": 7.703, "alpha": 108.5, "beta": 101.8, "gamma": 101.29}, "sites": [["Li", "1a", 0, 0, 0], ["Li", "1f", 0.5, 0, 0.5], ["Li", "2i", 0.0703, 0.1929, 0.6977], ["Li", "2i", 0.1945, 0.3846, 0.3893], ["Li", "2i", 0.2788, 0.5965, 0.0982], ["W", "2i", 0.3917, 0.7795, 0.7821], ["O", "2i", 0.0737, 0.6094, 0.8451], ["O", "2i", 0.1663, 0.8118, 0.5722], ["O", "2i", 0.2779, 0.0107, 0.249], ["O", "2i", 0.3684, 0.1752, 0.9583], ["O", "2i", 0.4494, 0.4313, 0.664]], "relaxed_in": "r²SCAN", "starting_structure": "a calculated one from the Open Quantum Materials Database"}, "ground_state": {"method": "r²SCAN", "program": "our DFT code", "energy_above_hull_meV_per_atom": 0, "magnetic_order": "none"}, "notes_on_the_results": {"notes": ["Aligned by the mean electrostatic potential, HSE06's valence-band top lies 0.77 eV below r²SCAN's, and its conduction-band bottom 0.41 eV above r²SCAN's, whose gap is 3.87 eV with the supercell's settings. These values leave out spin–orbit coupling, which narrows the ground state's gap by 0.07 eV. Unless it is said below, a deep level stays put while those edges move, so its depth changes by that edge's shift.", "The formation energies and levels are from single points in our DFT code with r²SCAN, at the same k-point, on the structures that VASP relaxed: the perfect cell's and the defect's at charges of +3, +2, +1, 0 and −1, and also as the trapped hole distorts it. The elements' energies are our DFT code's too, as the chemical potentials are. The structures, the spins, the orbitals that decide which states count and the relaxation that follows a capture are VASP's. So are r²SCAN's own gap and band edges above, and the energy by which the perfect crystal traps a carrier, which therefore compares only roughly with the energies here.", "At the level (0/−1) the hole is localised on a single O (one with 5 Li and 1 Nb neighbours). Its energy is taken from the orbital that it empties, in the distorted cell with that orbital filled, since r²SCAN would spread it out, and moves with the valence-band top from r²SCAN to HSE06.", "At a charge of −1, it has 6 O at 1.92 to 2.18 Å, where W had 6 O at 1.83 to 2.08 Å. At a charge of +2, with one unpaired electron and 76% of the atoms' spin on two O, it has 5 O at 1.89 to 2.11 Å, where W had 6 O at 1.83 to 2.08 Å (of which 1 O is now 2.38 Å away), and lies 0.5 Å off the site, and one O atom has moved 1.8 Å off its site, and two O have formed a bond of 1.34 Å. At a charge of 0 the defect has the localised hole. 73% of its orbital is on one O, with 12% on another O nearby. The first O's 5 bonds to Li, of 1.98 to 2.07 Å, lengthen by between 0.02 and 0.23 Å, and its bond to Nb, of 1.99 Å, lengthens by 0.19 Å.", "At a charge of +1 it or the atoms near it can rearrange, but the best such structure that was found misses being stable by 0.50 eV where it comes nearest: it has 6 O at 1.92 to 2.10 Å, where W had 6 O at 1.83 to 2.08 Å, and lies 0.5 Å off the site, and 2 O atoms have moved 0.7 Å off their sites, and two O have formed a bond of 1.54 Å.", "At a charge of 0 the defect can capture an electron from the conduction-band bottom, which frees 3.56 eV. The atoms then move, by 2.5 amu^½ Å in mass-weighted distance, and give 1.47 eV to phonons, so the emission peaks at 2.09 eV. Of that relaxation, 0.44 eV is the correction for the cell's size, mostly for the ions' polarisation beyond it. The motion and its forces are only those within the cell. By the forces that set off that motion, the phonons' mean energy is 61 meV, and so the Huang–Rhys factor is 24. That makes the band 0.70 eV wide at half its height in the cold, and 0.78 eV at 300 K. The two states' parabolas cross 0.74 eV up, which is the classical barrier to capture without light. Any error in HSE06's gap passes into these energies. Stiff modes rule the phonons' mean energy, so the Huang–Rhys factor is a lower bound. This isn't the light of a transition within Nb's own d or f shells, which wasn't calculated. The electron is taken from its band's edge, though by this method it first traps itself in this crystal, by 0.86 eV, which would lower the zero-phonon line by as much. In our tests in GaN, this method's emission peaks were 0.15 to 0.9 eV too low.", "The closed shell at a charge of +1 came out unstable beside a stable open one, from whose structure it wasn't started. So a lower form or spin of it may have been missed, and its energy and levels aren't settled. By this method a hole also traps itself in the perfect crystal, by 0.96 eV, so no more than the rest of its depth binds it to the defect.", "These numbers aren't settled, and are only for information. With the Fermi level at the valence-band top, the formation energy came out at 1.21 eV at a charge of +1.", "O₂ is taken as no richer than at 1000 K and 1 bar, and all else is at 0 K. With the Fermi level less than 2.34 eV below the conduction-band bottom its energy is below zero, so it would form until it had pushed the Fermi level back.", "With two or more holes, this defect may have a lower structure than the search found, since two O atoms can then bond, and not every pair was tried. So the values that this is likeliest to change aren't given, and the others are for the structures that were found.", "The remaining notes are on the crystal's structure and ground state.", "Learned potentials relaxed some other structures of this formula and put them higher, and DFT didn't calculate them, so one may still be lower."]}, "run_times": {"this_property": ["Our DFT code, r²SCAN single point (20 atoms, 72 k-points): 14 s on 4 vCPUs (AMD EPYC).", "Our DFT code, HSE06 single point with band energies (20 atoms, 40 k-points, bands at 7 k-points): 95 s on 16 vCPUs (AMD EPYC).", "Our DFT code, r²SCAN single point with band energies (20 atoms, 120 k-points, bands at 4 k-points): 5 s on 16 vCPUs (AMD EPYC).", "Our DFT code, r²SCAN DFPT Γ-point phonons, permittivity and Born charges with their ground state (20 atoms, 72 k-points, further k-points of its own for the field's response): 46 s on 16 vCPUs (AMD EPYC).", "pydefect, finite-size charge corrections, 28 runs: 2 to 4 s each on 4 vCPUs (AMD EPYC), summing to 64 s.", "Our DFT code, r²SCAN single point, 7 runs (100 atoms, 1 k-point): from 16 s to 55 s (charged cell) on 4 vCPUs (Intel Xeon), summing to 3.4 min.", "Our DFT code, r²SCAN single point with band energies (20 atoms, 120 k-points, bands at 15 k-points): 43 s on 4 vCPUs (Intel Xeon).", "Its runs, timed or not, include those on the perfect crystal, and any on an element, but not those behind its hull of competing phases."]}}